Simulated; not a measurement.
{"formula": "NaAgBiCl6", "space_group": "C2/c", "property": "relaxed structure and formation energy", "method": {"name": "r²SCAN+rVV10", "program": "dft"}, "notes": ["A learned potential took the relaxation's first steps, and DFT finished it. No distortion of lower symmetry was looked for, except any that an order of spins or orbitals brings, so the crystal may be unstable against one.", "The values with spin–orbit coupling rest on a further run, with no atom moved and the spins started along c. All the others leave it out. In our tests on four compounds of Pb, formation energies lay 0.12 eV per atom below measured enthalpies on average without the coupling, and 0.03 below with it.", "The hull is built from a list of measured and predicted phases of these elements, in the same method. Most of those were relaxed by a learned potential and then loosely by DFT, which in a few left the potential's cell as it was.", "In our tests the cohesive energies of 22 transition metals missed by 0.4 eV per atom on average, and a compound carries its elements' errors in proportion.", "Without spin–orbit coupling, which lowers free atoms of Tl, Pb, Bi and Po, the cohesive energy is too high.", "A label such as Cl1 counts that element's sites, in the structure's order.", "The formation energy is relative to bcc Na, fcc Ag, rhombohedral Bi and Cl₂ molecules.", "Our list of phases has no other structure of this formula, so none was compared.", "Without a U, the gap in r²SCAN+rVV10 of a compound with moments on an open d shell can be several times too narrow.", "r²SCAN+rVV10 can choose the wrong magnetic order, or give one to a crystal that really has none."], "caution": "Some of these results are doubtful; see the notes after them.", "structure": {"cell": {"a": 6.589, "b": 12.011, "c": 12.027, "beta": 92.27}, "sites": [["Na", "4a", 0, 0, 0], ["Ag", "4e", 0, 0.3294, 0.25], ["Bi", "4e", 0, 0.6574, 0.25], ["Cl", "8f", 0.1548, 0.4969, 0.1285], ["Cl", "8f", 0.1611, 0.1758, 0.118], ["Cl", "8f", 0.1938, 0.1738, 0.6294]], "relaxed_in": "r²SCAN+rVV10", "before_relaxation": {"source": "a calculated one from the Alexandria database", "space_group": "P-31c", "cell": {"a": 6.875, "c": 12.553}, "sites": [["Na", "2b", 0, 0, 0], ["Ag", "2c", "1/3", "2/3", 0.25], ["Bi", "2d", "2/3", "1/3", 0.25], ["Cl", "12i", 0.0107, 0.3591, 0.1292]]}}, "values": {"formation_energy_eV_per_atom": -1.183, "energy_above_hull_meV_per_atom": 34, "cohesive_energy_eV_per_atom": 2.82, "band_gap_eV": 0.52, "gap_is_direct": false, "least_direct_gap_eV": 0.56, "density_g_per_cm3": 3.86, "volume_Å3_per_atom": 26.42, "magnetic_order": "antiferromagnetic", "kind_of_order_is_decided_in_this_method": false, "net_moment_μB_per_formula_unit": 0.0, "formation_energy_with_spin_orbit_eV_per_atom": -1.134, "band_gap_with_spin_orbit_eV": 0.51, "dimensions_of_bonding": 3, "is_polar": false, "nearest_neighbours_Å": {"Ag–Cl": 2.44, "Bi–Cl": 2.65, "Na–Cl": 2.73}, "neighbours": {"Na": "6 Cl (2 at 2.73, 2 at 2.80 and 2 at 2.87 Å) [NaCl₆ octahedron, angles 83 to 97°]", "Ag": "6 Cl (2 at 2.44, 2 at 2.68 and 2 at 2.71 Å) [AgCl₆ octahedron, uneven bonds, angles 84 to 93°]", "Bi": "6 Cl (2 at 2.65, 2 at 2.70 and 2 at 2.83 Å) [BiCl₆ octahedron, angles 82 to 94°]", "Cl1": "1 Bi at 2.65 Å, 1 Ag at 2.71 Å and 1 Na at 2.80 Å", "Cl2": "1 Ag at 2.68 Å, 1 Bi at 2.70 Å and 1 Na at 2.73 Å", "Cl3": "1 Ag at 2.44 Å, 1 Bi at 2.83 Å and 1 Na at 2.87 Å"}, "shortest_distances_of_other_pairs_Å": {"Ag–Bi": 3.89}, "lowest_mixture_of_other_formulas": [{"formula": "NaBiCl4", "space_group": "P-1", "share_of_atoms": 0.667, "formation_energy_eV_per_atom": -1.537, "structure_is_from": "our own calculations"}, {"formula": "Ag3Cl5", "space_group": "C2/m", "share_of_atoms": 0.296, "formation_energy_eV_per_atom": -0.621, "structure_is_by_analogy": true}, {"formula": "Cl2", "space_group": "Cmce", "share_of_atoms": 0.037, "formation_energy_eV_per_atom": -0.207, "structure_is_from": "the Materials Project"}], "energy_above_that_mixture_meV_per_atom": 34}, "notes_on_the_results": {"notes": ["The crystal's relaxation began in space group P-31c with 18 atoms in the primitive cell, and didn't keep that symmetry.", "Through its 6 Cl, Na shares corners with 6 Ag and 6 Bi. Through its 6 Cl, Ag shares edges with 3 Bi, and corners with 6 Na. Through its 6 Cl, Bi shares edges with 3 Ag, and corners with 6 Na.", "The magnetic order is undecided, since the lowest states are too close to rank with confidence.", "The gap depends on the order: in r²SCAN+rVV10 and on the same k-points, another state, with a net moment of 1.0 μB per formula unit, has a gap that is 0.09 eV narrower.", "The starting structure's symmetry leaves electrons in a partly filled degenerate level, so strains that split it were tried too, and led to this state.", "The band gap is indirect, from a point near k = (0.29, 0.04, 0.37) to a point near k = (0.38, 0.04, −0.21). At their nearest, the two edges' k-points lie 0.23 Å⁻¹ apart. The least direct gap lies at a point near k = (0.33, 0, 0.33). Here k is in the reciprocal axes of the conventional cell.", "Spin–orbit coupling changes the gap by at most a third, and on average narrows the direct gaps by under a third of the least one, so the bands are taken not to be inverted by it."], "on_the_method": {"known_error": "On compounds with a large volume per atom in our tests, it missed measured formation enthalpies by 0.06 eV per atom and volumes by 1.7% on average. Its competing phases and elements may have used any of our builds. Put on one zero, their energies agreed within 0.13 meV per atom in nine of ten, but about one magnetic run in fifty ended in another state."}}, "run_times": {"relaxation_and_ground_state": ["The learned potential PET-MAD, first guess at the structure, which DFT may not use (18 atoms): 12 s on 4 vCPUs (AMD EPYC).", "r²SCAN+rVV10 single point, 2 runs (18 atoms): 9 s (48 k-points, light settings) and 21 s (32 k-points, spin-polarised) on 4 vCPUs (Intel Xeon).", "r²SCAN+rVV10 single point, 23 runs (spin-polarised): from 8 s (18 atoms, 100 k-points, light settings) to 84 s (36 atoms, 147 k-points) on 16 vCPUs (Intel Xeon), summing to 7.6 min.", "r²SCAN+rVV10 relaxation, 2 runs (18 atoms, spin-polarised): 22 s (108 k-points, 6 steps) and 61 s (96 k-points, 10 steps) on 16 vCPUs (Intel Xeon).", "r²SCAN+rVV10 single point with band energies, 4 runs (18 atoms, spin-polarised): from 24 s (24 k-points, bands at 11 k-points) to 83 s (108 k-points, bands at 80 k-points) on 16 vCPUs, summing to 3.3 min.", "r²SCAN+rVV10+SOC single point with band energies, 2 runs (18 atoms, 24 k-points): 43 s (with a search for the band edges over many further k-points) and 51 s (bands at 11 k-points) on 16 vCPUs (Intel Xeon).", "Together these used 3.7 vCPU-hours."]}}